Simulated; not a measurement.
{"formula": "LaYCu2O4", "space_group": "P-3m1", "property": "refractive index and optical absorption", "method": {"name": "r²SCAN by independent particles, moved to HSE06's gap, without excitons, local fields, phonons or spin–orbit coupling", "program": "dft", "known_error": "In our tests on 54 crystals with direct gaps over 1.2 eV, it missed the refractive index measured below the gap by 3% on average, while Abbe numbers were about a quarter too high, and absorption near the edge was often only half the measured."}, "notes": ["r²SCAN misplaces the f levels of La, so the transitions from or to them are unreliable.", "The onsets share the error of HSE06's gap. In our tests on 80 compounds of Cu or Ag, HSE06 missed the measured gap by 0.35 eV on average, and was usually too narrow.", "The remaining notes are on the crystal's structure and ground state.", "r²SCAN binds monovalent Cu in oxides too weakly against divalent Cu and the metal, by about 0.1 eV for each Cu atom in our test against measurement. So it makes Cu₂O unstable against CuO and Cu, though the real one is stable.", "r²SCAN puts Cu's and Ag's filled d levels too high, so such a compound's gap is typically 0.8 to 1.5 eV too narrow, and can close."], "values": {"refractive_index_at_long_wavelengths": 2.05, "electronic_permittivity": 4.22, "refractive_index_at_589_nm": 2.14, "refractive_index_at_589_nm_by_polarisation": {"across c": 2.19, "along c": 2.03}, "birefringence_at_long_wavelengths": 0.126, "birefringence_at_589_nm": 0.163, "abbe_number": 16, "onset_of_direct_absorption_at_1_per_μm_eV": 3.96, "onset_above_band_gap_eV": 0.09, "onset_of_direct_absorption_at_10_per_μm_eV": 4.07, "direct_absorption_at_589_nm_per_μm": 0, "efficiency_of_an_ideal_solar_cell_0.5_μm_thick_by_direct_absorption_percent": 0.0}, "structure": {"cell": {"a": 3.696, "c": 11.311}, "sites": [["La", "1a", 0, 0, 0], ["Y", "1b", 0, 0, 0.5], ["Cu", "2d", "1/3", "2/3", 0.2571], ["O", "2d", "1/3", "2/3", 0.0979], ["O", "2d", "1/3", "2/3", 0.4162]], "relaxed_in": "r²SCAN", "starting_structure": "a calculated one from the Open Quantum Materials Database"}, "ground_state": {"method": "r²SCAN", "program": "dft", "energy_above_hull_meV_per_atom": 55, "magnetic_order": "none"}, "notes_on_the_results": {"notes": ["Every transition is moved up by 1.06 eV, which makes the least direct gap 3.96 eV, as in HSE06. The band gap in HSE06 is 3.87 eV, and without phonons nothing is absorbed between the two.", "The transition across r²SCAN's least direct gap, at M, is allowed: its Kane energy 2|p|²/m is 1.02 eV, as a mean over polarisations (1.3 across c and 0.53 along c). Another strong transition lies only 0.14 eV higher, and isn't counted.", "Up to 11 eV, the mean ε₂, smoothed, has peaks of 5.0 at 4.3 eV, 6.8 at 4.9 eV, 3.6 at 7.3 eV and 4.6 at 9.0 eV."]}, "run_times": {"this_property": ["HSE06 single point with band energies (8 atoms, 72 k-points, bands at 2 k-points): 14 s on 16 vCPUs (AMD EPYC).", "r²SCAN single point with independent-particle optics, 2 runs (8 atoms, 144 k-points): 11 s (1 k-point for the optics, 32 empty bands) and 2.0 min (45 empty bands) on 4 vCPUs (AMD EPYC).", "Together these used 12 vCPU-minutes."]}}